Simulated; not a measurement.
{"material": "amorphous Si₅₂C₂₃H₁₈B₇ at 1.902 g/cm³", "nominal_atomic_percent": {"B": 7.0, "C": 23.0, "H": 18.0, "Si": 52.0}, "how_its_cells_were_made": "Learned potentials (NEPs) cooled 6 melts of about 114 atoms (starting temperature 3000 to 3500 K) at 6.5 to 31 K/ps, at the stated density. Of several coolings of each, the amorphous one of lowest energy was annealed by the learned potential PET-MAD. The amorphous ones were 2 from NEP89 and 4 from the NEP fitted to PBEsol. VASP, in r²SCAN+rVV10 without spin, then relaxed each glass's atoms at 0 K. Springs hindered gas molecules from forming while it was hot. The density is an input. So fast a quench leaves far more dangling bonds than a real film has, and the composition may really crystallise or unmix.", "cell": "Number 3 of 6. One cell's values scatter about the glass's.", "atoms_in_the_cell": {"B": 8, "C": 26, "H": 20, "Si": 59}, "structure": {"method": "A learned potential's quench, last relaxed in r²SCAN+rVV10 by our DFT code.", "cubic_cell_side_angstrom": 12.192, "positions_angstrom": {"B": [[5.14, 2.26, 2.32], [9.61, 8.73, 3.03], [8.63, 10.25, 9.88], [8.94, 0.82, 11.69], [9.95, 4.55, 8.86], [6.84, 1.13, 6.58], [6.94, 6.15, 5.72], [6.44, 7.47, 6.49]], "C": [[5.98, 11.96, 6.91], [8.12, 1.82, 7.27], [6.71, 4.58, 5.93], [8.77, 10.76, 6.89], [7.06, 11.67, 3.24], [4.98, 11.48, 5.69], [6.1, 8.87, 6.95], [7.24, 10.35, 9.35], [8.85, 0.44, 0.98], [8.77, 9.57, 4.04], [1.13, 2.77, 2.94], [10.54, 7.81, 7.79], [11.83, 2.92, 8.05], [6.49, 1.73, 5.15], [4.47, 0.93, 2.94], [0.54, 4.05, 7.57], [11.91, 2.52, 3.48], [9.47, 7.87, 6.96], [9.66, 11.61, 1.79], [9.92, 0.37, 4.7], [5.39, 3.62, 2.97], [10.46, 0.36, 8.05], [2.5, 10.82, 3.0], [10.62, 3.17, 8.63], [8.94, 4.91, 7.8], [8.75, 1.55, 10.51]], "H": [[10.13, 7.69, 3.3], [11.69, 3.18, 4.33], [3.56, 1.21, 3.49], [2.84, 10.4, 3.95], [0.52, 6.95, 5.48], [1.99, 10.02, 2.45], [1.77, 8.95, 0.18], [7.67, 6.52, 4.82], [1.78, 11.61, 3.22], [8.97, 1.43, 1.47], [1.12, 3.72, 6.69], [10.6, 7.01, 8.53], [12.11, 4.89, 7.23], [1.88, 2.71, 3.73], [11.16, 2.76, 2.72], [2.11, 5.64, 3.5], [12.14, 6.64, 0.78], [1.22, 3.76, 2.49], [1.41, 2.04, 2.17], [7.48, 1.87, 4.68]], "Si": [[11.97, 7.03, 11.53], [11.93, 9.94, 5.73], [9.4, 0.3, 6.44], [10.21, 5.62, 10.7], [3.96, 11.48, 2.02], [11.59, 0.74, 4.02], [5.71, 0.34, 4.22], [3.0, 0.06, 12.19], [8.82, 9.26, 11.64], [3.21, 11.83, 6.51], [7.06, 10.49, 7.56], [3.79, 2.31, 11.8], [1.67, 6.66, 10.18], [9.95, 10.78, 8.44], [10.05, 9.8, 1.37], [3.42, 7.85, 5.36], [4.61, 4.57, 11.92], [2.8, 2.75, 9.67], [7.8, 6.14, 1.5], [11.72, 9.23, 7.93], [4.97, 4.38, 6.73], [5.96, 1.81, 0.47], [8.92, 4.59, 0.18], [12.17, 1.02, 7.82], [8.05, 3.67, 6.88], [7.05, 12.08, 1.36], [7.65, 2.87, 11.32], [1.47, 0.7, 9.66], [9.47, 9.42, 5.79], [6.76, 10.02, 0.31], [6.14, 4.23, 10.11], [0.69, 9.38, 11.42], [5.81, 10.11, 10.46], [8.2, 6.58, 7.47], [6.88, 9.81, 3.67], [4.57, 8.3, 8.01], [3.63, 6.7, 11.55], [5.33, 9.31, 1.93], [6.94, 6.46, 9.57], [4.16, 7.21, 1.68], [1.38, 8.84, 9.25], [0.68, 11.77, 11.88], [5.26, 9.58, 5.39], [3.04, 10.13, 8.24], [8.29, 6.92, 11.44], [9.38, 1.7, 8.78], [11.56, 11.66, 1.84], [3.62, 6.2, 7.16], [0.83, 12.12, 5.81], [5.57, 5.12, 1.82], [5.82, 3.43, 4.72], [8.94, 11.5, 3.58], [2.48, 7.08, 3.32], [1.13, 8.22, 4.95], [1.95, 4.83, 8.68], [3.88, 11.57, 9.98], [4.87, 2.9, 8.54], [5.18, 7.85, 10.19], [4.71, 0.61, 8.11]]}}, "density": {"method": "It's an input.", "g_per_cm3": 1.9}, "pressure": {"method": "The static pressure at that density, in r²SCAN+rVV10 by our DFT code.", "known_error": "It was within 1.5 GPa of VASP's in 19 films. It depends on the quench, and isn't a prediction of a deposited film's stress.", "gpa": -3.3}, "thermal_conductivity": {"method": "Calculated by the harmonic theory of Allen and Feldman, in r²SCAN+rVV10 without spin, by our plane-wave PAW DFT code. That relaxed the cell's atoms again at its volume, to 0.003 eV/Å, and found its force constants by perturbation theory, at 500 eV and the k-point (¼, ¼, ¼). They were interpolated to 4×4×4 wavevectors. The long-ranged forces of the Born charges are left out in this cell, where the filled and empty levels at that k-point, which may be a defect's, lie within 0.5 eV, and the levels there are smeared by 0.05 eV. A mode's diffusivity sums its couplings to the others by the heat flux, and we gave that sum's delta function a Gaussian's standard deviation of 1.2 meV, which is four spacings of the lower half of the modes. The modes have Bose–Einstein statistics, and the structure is frozen at every temperature. Anharmonicity, the long free paths of sound waves, any electrons' heat and a film's interfaces are left out.", "known_error": "It failed its check, and can read far too low. For 17 films of silicon nitride, silicon and carbon at room temperature, it gave a median 0.7 of the measured value, and 0.4 to 1.0 for eight in ten. It told them apart no better than one constant does. Hydrogenated silicon came out at a third of the measured value, and a bulk diamond-like carbon at under a tenth. Three carbon films read 0.8 to 1.5 at room temperature, and 0.4 to 0.9 at 100 K.", "cautions": ["Some of these results are doubtful; see the notes after them."], "at_300_k_w_per_m_k": 0.57, "along_x_y_and_z_at_300_k_w_per_m_k": [0.49, 0.618, 0.602], "by_temperature_w_per_m_k": {"100 K": 0.321, "150 K": 0.434, "200 K": 0.502, "250 K": 0.543, "300 K": 0.57, "400 K": 0.6, "500 K": 0.616, "600 K": 0.625}, "notes_on_the_results": {"cautions": ["In this cell, halving or doubling the Gaussian changes the value at 100 K by 10%."]}}, "run_times": ["r²SCAN+rVV10 relaxation, perturbation theory and Allen–Feldman sums in our DFT code (113 atoms): 1,431 s on 16 vCPUs (AMD EPYC)."]}